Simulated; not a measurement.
{"material": "amorphous Ge₀.₈B₀.₂O₁.₉ on 4H-SiC", "family": "amorphous insulators on GaN and silicon carbide", "design": {"channel": "4H-SiC", "host": "Ge", "guest": "B", "share": 0.2, "nitrogen": 0}, "what": "one cell of amorphous Ge₀.₈B₀.₂O₁.₉", "formula": "B8Ge32O76", "method": "Quenched from the melt with the learned potential PET-MAD, which also gave the vibrations, and relaxed with its cell in r²SCAN (our DFT code). The gap with vibrations is from one snapshot, so its difference from the gap at rest is noisy. A gap is at Γ. It passes over one filled level for every 20 anions, and up to as many empty ones that are spread over fewer than ten atoms. The optical permittivity is from r²SCAN in VASP.", "check_against_measurements": {"summary": "Barriers for holes were compared with 18 photoemission values from three groups, mostly of simple oxides on GaN. A change of insulator within one group's values was 0.63 eV off, against 1.03 eV for predicting no change, but among the metal oxides alone it was hardly better than predicting no change. Barriers for electrons failed the same check (1.6 eV off, no better than no change), and oxynitrides, the interface's own dipole and the other properties are unchecked.", "properties": {"barrier for holes": {"bar": "missed, with an error in a change of 0.63 eV, where 0.5 was allowed and predicting no change gives 1.03", "least_change_taken_as_resolved": "0.65 eV"}}, "failed": {"barrier for electrons": "an error in a change of 1.63 eV, against a bar of 0.50 and 1.60 for predicting no change"}}, "known_limit": "Against 12 measured cases on GaN and SiC, ten of this method's conduction edges were within about 0.8 eV, as often high as low. MgO's was about 3 eV too low, and that of an oxide of Al and Ti 1.5 eV too high. So a change in the barrier for electrons between insulators was no better than predicting none.", "caveats": ["By our own rule, a cell is partly crystallised if its cations' strongest Bragg peak is over half a perfect crystal's. Glassy ones have 0.15 to 0.4 of it, and some lie between.", "The hybrid's gaps of these glasses can miss those of real films by about 2 eV either way. Silica's is 9.9 eV against a measured 8.9 (Afanas'ev and Stesmans, 2000), and MgO's barriers on GaN are 2.3 eV for holes and 0.1 for electrons, against a measured 1.2 and 2.8 (Supardan and colleagues, 2019)."], "quench_ps": 14.7, "partly_crystallised": false, "density_g_cm3": 3.267, "optical_permittivity_zz": 2.393, "gap_ev": {"r2scan": 4.109, "hse06": 5.339, "dielectric_dependent_pbe0": 7.919, "dielectric_dependent_pbe0_with_vibrations": 7.439}, "cations": {"B": {"anions_around": 3.0, "median_bond_angstrom": 1.367}, "Ge": {"anions_around": 4.062, "median_bond_angstrom": 1.749}}, "largest_force_left_ev_angstrom": 0.049, "structure_from_learned_potential": {"lattice_angstrom": [[12.23, 0.0, 0.0], [0.0, 12.23, 0.0], [0.0, 0.0, 12.23]], "sites_fractional": [["O", 0.0082, 0.0177, 0.6819], ["O", 0.7849, 0.9833, 0.5795], ["O", 0.5172, 0.8189, 0.4901], ["O", 0.2656, 0.9068, 0.1367], ["O", 0.529, 0.3853, 0.9913], ["O", 0.5699, 0.9897, 0.3162], ["O", 0.6956, 0.8961, 0.9336], ["Ge", 0.0875, 0.273, 0.4522], ["O", 0.5147, 0.2837, 0.8078], ["O", 0.0198, 0.1287, 0.8821], ["O", 0.5178, 0.4971, 0.7715], ["O", 0.4846, 0.7044, 0.6393], ["O", 0.4912, 0.0613, 0.5051], ["O", 0.8016, 0.7708, 0.7513], ["Ge", 0.421, 0.3923, 0.7642], ["O", 0.6044, 0.6962, 0.8425], ["Ge", 0.6812, 0.8131, 0.8175], ["Ge", 0.0132, 0.8656, 0.0074], ["O", 0.2592, 0.5122, 0.2441], ["O", 0.0849, 0.9227, 0.4892], ["O", 0.5152, 0.9894, 0.0374], ["Ge", 0.3052, 0.3557, 0.5153], ["Ge", 0.7128, 0.0186, 0.6955], ["Ge", 0.7914, 0.1906, 0.1085], ["Ge", 0.5848, 0.1009, 0.4062], ["O", 0.162, 0.3691, 0.5283], ["Ge", 0.6463, 0.0199, 0.9857], ["O", 0.6112, 0.1412, 0.9026], ["O", 0.8295, 0.5407, 0.8059], ["B", 0.2189, 0.9571, 0.047], ["Ge", 0.2053, 0.4232, 0.9343], ["Ge", 0.4139, 0.9604, 0.9396], ["O", 0.0585, 0.6748, 0.4769], ["O", 0.1082, 0.9661, 0.0374], ["O", 0.6932, 0.6103, 0.3176], ["O", 0.7215, 0.1105, 0.4462], ["B", 0.8032, 0.053, 0.4935], ["O", 0.6916, 0.2763, 0.0565], ["O", 0.706, 0.7541, 0.1342], ["O", 0.7159, 0.5148, 0.031], ["Ge", 0.579, 0.8568, 0.365], ["O", 0.6293, 0.9051, 0.7217], ["B", 0.5516, 0.7333, 0.5545], ["O", 0.131, 0.2773, 0.3132], ["O", 0.895, 0.4012, 0.2239], ["B", 0.3353, 0.7523, 0.8621], ["O", 0.337, 0.4344, 0.4007], ["O", 0.9229, 0.4582, 0.9977], ["O", 0.9141, 0.8528, 0.109], ["Ge", 0.5075, 0.1403, 0.765], ["Ge", 0.9489, 0.4978, 0.1333], ["Ge", 0.8875, 0.4057, 0.3675], ["B", 0.9643, 0.6219, 0.4492], ["O", 0.1093, 0.0388, 0.2672], ["O", 0.2302, 0.7531, 0.5235], ["O", 0.2572, 0.445, 0.066], ["O", 0.6459, 0.6741, 0.5383], ["Ge", 0.8791, 0.674, 0.8212], ["O", 0.4526, 0.0198, 0.8172], ["O", 0.7522, 0.0567, 0.0726], ["Ge", 0.7371, 0.6923, 0.4283], ["Ge", 0.5969, 0.4608, 0.0931], ["O", 0.6089, 0.4017, 0.2212], ["O", 0.3708, 0.6538, 0.8242], ["O", 0.2998, 0.1145, 0.2415], ["O", 0.1081, 0.1504, 0.5212], ["Ge", 0.6157, 0.6737, 0.2114], ["B", 0.2708, 0.5132, 0.3548], ["O", 0.6229, 0.1279, 0.6804], ["O", 0.2822, 0.0048, 0.9688], ["O", 0.2874, 0.9903, 0.5796], ["O", 0.9656, 0.5212, 0.4016], ["O", 0.8683, 0.6737, 0.4762], ["Ge", 0.4996, 0.638, 0.7644], ["O", 0.3238, 0.2179, 0.4764], ["B", 0.1702, 0.672, 0.4711], ["O", 0.9497, 0.3043, 0.4463], ["Ge", 0.244, 0.9803, 0.2582], ["O", 0.1464, 0.2001, 0.0895], ["O", 0.9013, 0.6269, 0.1721], ["Ge", 0.9499, 0.0279, 0.8103], ["O", 0.8087, 0.0551, 0.7973], ["O", 0.41, 0.8213, 0.9085], ["O", 0.9232, 0.2229, 0.0674], ["O", 0.7495, 0.383, 0.3984], ["O", 0.0893, 0.4979, 0.1504], ["Ge", 0.224, 0.8924, 0.4955], ["O", 0.3116, 0.3756, 0.8515], ["O", 0.8408, 0.6996, 0.9564], ["Ge", 0.022, 0.0383, 0.5418], ["O", 0.3807, 0.4007, 0.6274], ["Ge", 0.0439, 0.2176, 0.9904], ["O", 0.5238, 0.7676, 0.2678], ["O", 0.7718, 0.2107, 0.2479], ["O", 0.72, 0.8278, 0.3827], ["O", 0.0962, 0.3315, 0.9211], ["O", 0.9081, 0.0683, 0.4607], ["Ge", 0.8395, 0.7304, 0.095], ["Ge", 0.6759, 0.3061, 0.3007], ["Ge", 0.1642, 0.169, 0.2275], ["Ge", 0.6223, 0.2909, 0.9276], ["O", 0.2262, 0.7766, 0.8548], ["B", 0.1996, 0.4845, 0.1546], ["O", 0.07, 0.7328, 0.0014], ["O", 0.1618, 0.5466, 0.8787], ["O", 0.7341, 0.3527, 0.8596], ["O", 0.0152, 0.6864, 0.7812], ["O", 0.2878, 0.9011, 0.3658], ["O", 0.9608, 0.9026, 0.8793], ["Ge", 0.1212, 0.6809, 0.8773], ["Ge", 0.3674, 0.1079, 0.5575], ["O", 0.2264, 0.5924, 0.4187], ["O", 0.5649, 0.2309, 0.3532], ["Ge", 0.7979, 0.4653, 0.9237], ["O", 0.3932, 0.1727, 0.6816], ["O", 0.5364, 0.5851, 0.133]]}, "structure_after_r2scan": {"lattice_angstrom": [[12.153, -0.26, -0.258], [-0.26, 12.236, 0.022], [-0.258, 0.022, 12.406]], "sites_fractional": [["O", 0.013, 0.0255, 0.6837], ["O", 0.7766, 0.9878, 0.5844], ["O", 0.5085, 0.8015, 0.4809], ["O", 0.275, 0.9155, 0.1381], ["O", 0.5309, 0.3722, 0.995], ["O", 0.5491, 0.9798, 0.3168], ["O", 0.6998, 0.9016, 0.9334], ["Ge", 0.0877, 0.2644, 0.4451], ["O", 0.5079, 0.2803, 0.8151], ["O", 0.0232, 0.1315, 0.8867], ["O", 0.5139, 0.4986, 0.7871], ["O", 0.4865, 0.6913, 0.633], ["O", 0.4935, 0.0674, 0.5043], ["O", 0.7966, 0.7791, 0.753], ["Ge", 0.4162, 0.3901, 0.7777], ["O", 0.6018, 0.701, 0.8415], ["Ge", 0.6791, 0.8202, 0.8178], ["Ge", 0.0155, 0.868, 0.0057], ["O", 0.2665, 0.4993, 0.2537], ["O", 0.0815, 0.9125, 0.4983], ["O", 0.5203, 0.9873, 0.0356], ["Ge", 0.3049, 0.3585, 0.5227], ["Ge", 0.7099, 0.0262, 0.697], ["Ge", 0.802, 0.1935, 0.1126], ["Ge", 0.5804, 0.0938, 0.3996], ["O", 0.1608, 0.3617, 0.5261], ["Ge", 0.6508, 0.0212, 0.9866], ["O", 0.617, 0.1409, 0.9039], ["O", 0.8215, 0.5475, 0.8088], ["B", 0.2256, 0.9593, 0.0471], ["Ge", 0.2042, 0.4303, 0.9412], ["Ge", 0.4163, 0.9578, 0.9363], ["O", 0.0566, 0.6763, 0.485], ["O", 0.114, 0.9696, 0.0395], ["O", 0.69, 0.6116, 0.3124], ["O", 0.7205, 0.0989, 0.4354], ["B", 0.7987, 0.0449, 0.4923], ["O", 0.7132, 0.2835, 0.0514], ["O", 0.7069, 0.7547, 0.1325], ["O", 0.7149, 0.5198, 0.0282], ["Ge", 0.5687, 0.847, 0.3608], ["O", 0.6239, 0.9117, 0.7241], ["B", 0.5488, 0.7204, 0.5473], ["O", 0.1347, 0.2738, 0.3117], ["O", 0.8999, 0.4065, 0.2237], ["B", 0.3361, 0.7521, 0.8552], ["O", 0.3397, 0.4547, 0.425], ["O", 0.922, 0.4635, 0.0005], ["O", 0.9189, 0.8555, 0.1052], ["Ge", 0.5058, 0.141, 0.7638], ["Ge", 0.9525, 0.5047, 0.1344], ["Ge", 0.8895, 0.4032, 0.3648], ["B", 0.9596, 0.6228, 0.4541], ["O", 0.1112, 0.037, 0.2603], ["O", 0.2372, 0.7498, 0.5183], ["O", 0.2569, 0.4543, 0.0724], ["O", 0.6439, 0.6665, 0.5319], ["Ge", 0.8727, 0.6821, 0.8228], ["O", 0.4483, 0.0211, 0.8162], ["O", 0.756, 0.0595, 0.0781], ["Ge", 0.7324, 0.692, 0.4252], ["Ge", 0.5992, 0.4588, 0.0902], ["O", 0.613, 0.3969, 0.2151], ["O", 0.3652, 0.6573, 0.8093], ["O", 0.3059, 0.1163, 0.2537], ["O", 0.1096, 0.141, 0.511], ["Ge", 0.6135, 0.6726, 0.2047], ["B", 0.2687, 0.5162, 0.3624], ["O", 0.623, 0.1354, 0.6858], ["O", 0.2857, 0.9981, 0.9643], ["O", 0.2895, 0.9914, 0.57], ["O", 0.9603, 0.5202, 0.413], ["O", 0.866, 0.6775, 0.4719], ["Ge", 0.4964, 0.6371, 0.7624], ["O", 0.329, 0.2263, 0.4744], ["B", 0.1669, 0.6701, 0.47], ["O", 0.9504, 0.2955, 0.4338], ["Ge", 0.2451, 0.9807, 0.2581], ["O", 0.1619, 0.2006, 0.0909], ["O", 0.903, 0.6311, 0.1699], ["Ge", 0.9545, 0.0301, 0.8089], ["O", 0.8142, 0.0596, 0.7958], ["O", 0.4161, 0.8196, 0.9032], ["O", 0.9396, 0.2148, 0.0827], ["O", 0.7511, 0.3796, 0.3936], ["O", 0.0945, 0.5135, 0.1552], ["Ge", 0.2216, 0.8885, 0.4921], ["O", 0.3074, 0.3791, 0.8631], ["O", 0.8376, 0.7067, 0.9556], ["Ge", 0.022, 0.0296, 0.5433], ["O", 0.3718, 0.3993, 0.6431], ["Ge", 0.051, 0.2166, 0.9973], ["O", 0.5192, 0.7608, 0.256], ["O", 0.7765, 0.2124, 0.2478], ["O", 0.7118, 0.8284, 0.3844], ["O", 0.0918, 0.3371, 0.9316], ["O", 0.9046, 0.0504, 0.4609], ["Ge", 0.8389, 0.7324, 0.0933], ["Ge", 0.677, 0.3007, 0.2943], ["Ge", 0.1716, 0.1689, 0.2286], ["Ge", 0.6259, 0.2884, 0.9306], ["O", 0.2273, 0.7767, 0.8546], ["B", 0.2031, 0.4892, 0.161], ["O", 0.0727, 0.7376, 0.0011], ["O", 0.1583, 0.5505, 0.8837], ["O", 0.7278, 0.3588, 0.8573], ["O", 0.0092, 0.6906, 0.7852], ["O", 0.2776, 0.895, 0.3632], ["O", 0.9643, 0.9046, 0.8767], ["Ge", 0.1186, 0.6836, 0.8805], ["Ge", 0.3697, 0.1119, 0.5498], ["O", 0.2066, 0.5927, 0.4064], ["O", 0.5651, 0.2206, 0.3396], ["Ge", 0.7951, 0.4705, 0.9249], ["O", 0.3934, 0.1705, 0.6759], ["O", 0.5349, 0.5786, 0.1257]]}, "run_times": ["r²SCAN and HSE06 on the channel's crystal in our DFT code (8 atoms): 8 s on 16 vCPUs (Intel Xeon).", "melt, quench and vibrations of the glass with PET-MAD, 6 runs (116 atoms): 2,607 to 2,742 s each on 4 vCPUs (AMD EPYC).", "r²SCAN relaxation of the glass in our DFT code, 6 runs (116 atoms): 144 to 982 s each on 16 vCPUs (AMD EPYC, Intel Xeon).", "levels of the glass in our DFT code, once with HSE06 and twice with dielectric-dependent PBE0, 6 runs (116 atoms): 396 to 903 s each on 16 vCPUs (AMD EPYC, Intel Xeon).", "melt and quench of the insulator on the channel with PET-MAD, 10 runs (296 atoms): 1,348 to 2,479 s each on 16 vCPUs (AMD EPYC).", "r²SCAN relaxation of the stack in our DFT code, 10 runs (392 atoms): 309 to 595 s each on 16 vCPUs (AMD EPYC, Intel Xeon)."]}